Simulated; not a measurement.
{"formula": "Ca2LaMg2", "space_group": "Cmcm", "property": "magnetic ground state among collinear orders", "method": {"name": "r²SCAN", "program": "dft", "known_error": "On metals with no moment on V to Ni or in an f shell in our tests, it told rightly whether a magnet has a net moment or is an antiferromagnet in 4 of 7, gave moments to 7 of 18 that have no magnetic order, and made weak magnets' moments several times too large. Its competing phases and elements may have used any of our builds. Put on one zero, their energies agreed within 0.13 meV per atom in nine of ten, but about one magnetic run in fifty ended in another state."}, "notes": ["The moments are spins alone, and a site's is that within a sphere whose radius is about 0.4 of its atom's shortest bond.", "A label such as Ca2 counts that element's sites, in the structure's order.", "The polarisation is averaged over about 0.1 eV.", "r²SCAN can give a metal moments that are too large, or that the real one lacks, and can choose the wrong order."], "caution": "Some of these results are doubtful; see the notes after them.", "values": {"magnetic_order": "ferromagnetic", "kind_of_order_is_decided_in_this_method": false, "net_moment_μB_per_formula_unit": 0.26, "magnetisation_T": 0.018, "site_moments_μB": {"Ca2": 0.09, "La": 0.08}, "spin_polarisation_at_fermi_level_percent": 14, "list_of_orders": [{"order": "parallel spins", "energy_meV_per_magnetic_atom": 0}, {"order": "spins opposed in all of the La–La pairs at 3.91 Å (0.2 μB on La)", "energy_meV_per_magnetic_atom": 15.5}, {"order": "no moments", "energy_meV_per_magnetic_atom": 39}]}, "structure": {"cell": {"a": 3.914, "b": 29.838, "c": 5.766}, "sites": [["Ca", "4c", 0, 0.0446, 0.25], ["Ca", "4c", 0, 0.2315, 0.25], ["La", "4c", 0, 0.8535, 0.25], ["Mg", "4c", 0, 0.4478, 0.25], ["Mg", "4c", 0, 0.6363, 0.25]], "relaxed_in": "r²SCAN", "starting_structure": "a calculated one from the Alexandria database"}, "ground_state": {"method": "r²SCAN", "program": "dft", "energy_above_hull_meV_per_atom": 54}, "notes_on_the_results": {"notes": ["By their coarse meshes of k-points, the list's energies can be several meV off.", "The magnetic order is undecided, since a rougher run with opposed spins, which are slight within the atomic spheres, ended near or below parallel spins and wasn't followed up. The values are for the lowest of the other states.", "No state is clearly lower than this one, of those found from ten collinear starts. The list's distances and energies, per La, are from rougher runs with fewer k-points, on the structure relaxed from parallel spins. With the two compared states relaxed and with the full k-points, the best other state lies 9.2 meV per La higher. One rougher run, whose opposed spins are slight within the atomic spheres, ended 3.3 meV per La above parallel spins, and isn't counted among the other states. So parallel spins may lead by less or not at all.", "The best other state, which lay at +15.5 meV per La in the rougher runs, has relaxed into a structure that differs from the ground state's by a strain of up to 5.2% and shifts of up to 0.31 Å. A start with parallel spins that is relaxed from there reaches no clearly lower form."]}}